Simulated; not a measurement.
{"formula": "Mn2Sn", "space_group": "Pnma", "property": "electric field gradients and quadrupole couplings", "method": {"name": "r²SCAN", "program": "dft", "known_error": "In our tests on 74 crystals, none a known magnet or with a U, 83 quadrupole couplings lay typically 10% from the measured ones, but small ones can be far off, and in four salts with nearly degenerate d orbitals Fe's Mössbauer splittings were mostly 1.6 to 3 times too large."}, "notes": ["The gradients are for atoms at rest. Vzz is the tensor's principal value of largest size. A coupling is the size of eQVzz/h, for the isotope's tabulated quadrupole moment Q (Stone, IAEA, INDC(NDS)-0833, 2021). A site's number counts its element's sites in the structure's order.", "Spin–orbit coupling is left out, which can move the gradients at and beside Sn. In our tests it moved some heavy elements' by next to nothing, and Bi's in Bi₂Se₃ by over half.", "The remaining notes are on the crystal's structure and ground state.", "A non-collinear magnetic order, of which none was calculated, may be lower.", "r²SCAN can give a metal moments that are too large, or that the real one lacks, and can choose the wrong order.", "r²SCAN's large moments on Mn made several metals' volumes over 5% too large in our tests."], "caution": "Some of these results are doubtful; see the notes after them.", "structure": {"cell": {"a": 5.761, "b": 4.146, "c": 8.657}, "sites": [["Mn", "4c", 0.0954, 0.25, 0.2417], ["Mn", "4c", 0.139, 0.25, 0.5712], ["Sn", "4c", 0.1581, 0.25, 0.898]], "relaxed_in": "r²SCAN", "starting_structure": "a calculated one from the Open Quantum Materials Database"}, "values": {"sites": {"Mn1": {"Vzz_1e21_V_per_m2": -2.57, "asymmetry": 0.09, "isotope": "55Mn", "quadrupole_coupling_size_MHz": 20.5, "highest_NQR_line_MHz": 6.15}, "Mn2": {"Vzz_1e21_V_per_m2": -2.82, "asymmetry": 0.98, "isotope": "55Mn", "quadrupole_coupling_size_MHz": 22.5, "highest_NQR_line_MHz": 5.97}, "Sn": {"Vzz_1e21_V_per_m2": 8.78, "asymmetry": 0.01}}}, "ground_state": {"method": "r²SCAN", "program": "dft", "energy_above_hull_meV_per_atom": 47, "magnetic_order": "antiferromagnetic"}, "notes_on_the_results": {"notes": ["By Löwdin's projections, Mn1's d orbitals hold 5.70 electrons, and dxy + dx²−y² − (dxz + dyz)/2 − dz² is −0.12, with z along the axis of Vzz; Mn2's d orbitals hold 5.69 electrons, and dxy + dx²−y² − (dxz + dyz)/2 − dz² is −0.12, with z along the axis of Vzz. These counts move charge from anions to cations, so they compare only between sites with like neighbours, and to about 0.03 electron. A positive imbalance makes Vzz more positive, but uneven p orbitals, which aren't counted, often outweigh it.", "At Sn, a coarser mesh of k-points may change the gradient by up to a quarter, or by 0.04 × 10²¹ V/m² where it is small.", "The gradients are those of the magnetic state, whose order, uneven filling of the orbitals or slight distortion can give a site a gradient or an asymmetry that the structure's symmetry forbids. Where it makes a site's atoms differ, the largest is given. Vzz runs from −2.57 to −2.14 at Mn1 and from ±2.69 to 2.82 at Mn2. An NQR line leaves out the hyperfine field of that order, which would split it.", "Where the asymmetry is near 1, Vzz's sign and axis say little.", "The remaining notes are on the crystal's structure and ground state.", "In its magnetic order, a distortion shifts atoms by up to 0.03 Å, which is averaged out in the structure that is given."]}, "run_times": {"this_property": ["r²SCAN single point with electric field gradients, 2 runs (24 atoms, spin-polarised): 1.8 min (216 k-points) and 2.9 min (440 k-points) on 16 vCPUs (AMD EPYC).", "r²SCAN single point (24 atoms, 216 k-points, spin-polarised): 92 s on 16 vCPUs (AMD EPYC).", "Together these used 1.7 vCPU-hours."]}}